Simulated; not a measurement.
{"formula": "Ca6PdSi2", "space_group": "P-62m", "property": "magnetic ground state among collinear orders", "method": {"name": "r²SCAN", "program": "dft", "known_error": "On metals with no moment on V to Ni or in an f shell in our tests, it told rightly whether a magnet has a net moment or is an antiferromagnet in 4 of 7, gave moments to 7 of 18 that have no magnetic order, and made weak magnets' moments several times too large. Its competing phases and elements may have used any of our builds. Put on one zero, their energies agreed within 0.13 meV per atom in nine of ten, but about one magnetic run in fifty ended in another state."}, "notes": ["The moments are spins alone, and a site's is that within a sphere whose radius is about 0.4 of its atom's shortest bond.", "A label such as Ca1 counts that element's sites, in the structure's order.", "r²SCAN can give a metal moments that are too large, or that the real one lacks, and can choose the wrong order."], "caution": "Some of these results are doubtful; see the notes after them.", "values": {"magnetic_order": "ferromagnetic", "kind_of_order_is_decided_in_this_method": false, "net_moment_μB_per_formula_unit": 0.28, "magnetisation_T": 0.013, "site_moments_μB": {"Ca1": [0.05, -0.05]}, "spin_polarisation_at_fermi_level_percent": -9, "list_of_orders": [{"order": "parallel spins", "energy_meV_per_magnetic_atom": -2.9}, {"order": "no moments", "energy_meV_per_magnetic_atom": 38}]}, "structure": {"cell": {"a": 7.943, "c": 4.533}, "sites": [["Ca", "3f", 0.4191, 0, 0], ["Ca", "3g", 0.7423, 0, 0.5], ["Pd", "1a", 0, 0, 0], ["Si", "2d", "1/3", "2/3", 0.5]], "relaxed_in": "r²SCAN", "starting_structure": "a calculated one from the Open Quantum Materials Database"}, "ground_state": {"method": "r²SCAN", "program": "dft", "energy_above_hull_meV_per_atom": 105}, "notes_on_the_results": {"notes": ["By their coarse meshes of k-points, the list's energies can be several meV off.", "The polarisation is averaged over about 0.1 eV, and is negative since it favours the minority spin.", "The magnetic order is undecided, since the lowest states are too close to rank with confidence. One of them has a net moment of 2.0 μB per formula unit, and the values are for another.", "No state is clearly lower than this one, of those found from seven collinear starts. The list's distances and energies, per magnetic atom, are from rougher runs with fewer k-points, on the structure relaxed from parallel spins. With the full k-points, and relaxed only where that promised a gain, the best other state lies 36 meV per magnetic atom higher. One rougher run, whose opposed spins are slight within the atomic spheres, ended 0.1 meV per magnetic atom below parallel spins, and isn't counted among the other states. So parallel spins may lead by less or not at all. The atoms that count as magnetic here are half of the Ca."]}}